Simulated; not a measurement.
{"formula": "CsF5", "space_group": "P6_3/mmc", "property": "refractive index and optical absorption", "method": {"name": "r²SCAN by independent particles, moved to HSE06's gap, without excitons, local fields, phonons or spin–orbit coupling", "program": "dft", "known_error": "In our tests on 54 crystals with direct gaps over 1.2 eV, it missed the refractive index measured below the gap by 3% on average, while Abbe numbers were about a quarter too high, and absorption near the edge was often only half the measured."}, "notes": ["The onsets share the error of HSE06's gap. In our tests on 150 semiconductors to which it gave 1 to 4 eV, HSE06 missed the measured gap by 0.3 eV on average, and was up to about 1 eV too narrow in ionic ones.", "The remaining notes are on the crystal's structure and ground state.", "DFT overbinds the F₃⁻ ion. In our test of the free ion, F⁻ and F₂ bind by 1.03 eV in CCSD(T), but by 1.76 in r²SCAN and 1.24 in HSE06. So a crystal that holds it can seem more stable than it is, by about that difference for each ion. In our tests on three salts of Br₃⁻ and I₃⁻, which are measured from the solid halogens, r²SCAN and HSE06 differed by under 0.1 eV, against 0.6 to 0.7 for those of F₃⁻.", "The gap of a halide in r²SCAN is typically 25 to 35% too narrow, by our tests."], "caution": "Some of these results are doubtful; see the notes after them.", "values": {"refractive_index_at_long_wavelengths": 1.57, "electronic_permittivity": 2.56, "refractive_index_at_589_nm": 1.61, "refractive_index_at_589_nm_by_polarisation": {"across c": 1.33, "along c": 2.15}, "birefringence_at_long_wavelengths": 0.712, "birefringence_at_589_nm": 0.811, "abbe_number": 19, "onset_of_direct_absorption_at_1_per_μm_eV": 4.08, "onset_above_band_gap_eV": 0.62, "onset_of_direct_absorption_at_10_per_μm_eV": 5.08, "direct_absorption_at_589_nm_per_μm": 0, "efficiency_of_an_ideal_solar_cell_0.5_μm_thick_by_direct_absorption_percent": 0.0}, "structure": {"cell": {"a": 5.454, "c": 9.145}, "sites": [["Cs", "2c", "1/3", "2/3", 0.25], ["F", "2d", "1/3", "2/3", 0.75], ["F", "4e", 0, 0, 0.1733], ["F", "4f", "1/3", "2/3", 0.5629]], "relaxed_in": "r²SCAN", "starting_structure": "a calculated one from the Alexandria database"}, "ground_state": {"method": "r²SCAN", "program": "dft", "energy_above_hull_meV_per_atom": 59, "magnetic_order": "none"}, "notes_on_the_results": {"notes": ["Every transition is moved up by 2.05 eV, which makes the least direct gap 3.77 eV, as in HSE06. The band gap in HSE06 is 3.45 eV, and without phonons nothing is absorbed between the two.", "The transition across r²SCAN's least direct gap, at K, is forbidden or nearly so: its Kane energy 2|p|²/m is under 0.01 eV. The first transition at that point whose mean Kane energy is 1 eV or more lies 2.04 eV higher.", "Direct absorption that is under 1 per μm, but can still matter in a thick piece, begins at the least direct gap of 3.77 eV.", "Some polarisation reaches 1 per μm at 4.06 eV, and at 4.42 eV all of them do, a spread of 0.36 eV. By axis, it is first reached at 4.06 eV across c and 4.26 eV along c. In between, the strongest absorption falls back to 0.89 per μm, at 4.25 eV.", "Up to 11 eV, the mean ε₂, smoothed by 0.1 eV, has peaks of 12 at 5.2 eV and 0.18 at 9.4 eV.", "The mean indices, the absorption, its onsets and the efficiency are from n and k averaged over the three principal polarisations, whose permittivities are the eigenvalues of the complex tensor. The electronic permittivity is the mean of those eigenvalues in the static limit, and so needn't be the mean index squared.", "At photon energies where a polarisation has a negative ε₁ and an ε₂ under 0.05, it reflects light and hardly absorbs it, so its k counts as zero in the absorption, the onsets and the efficiency.", "The shift exceeds the gap that it corrects, so the strength of the absorption near the edge is uncertain.", "The remaining notes are on the crystal's structure and ground state.", "The crystal's relaxation began in space group P2_1/m with 12 atoms in the primitive cell, and ended within 0.03 Å of the higher symmetry of space group P6_3/mmc."]}, "run_times": {"this_property": ["HSE06 single point with band energies (12 atoms, 48 k-points, bands at 7 k-points): 24 s on 16 vCPUs (Intel Xeon).", "r²SCAN single point with independent-particle optics (12 atoms, 75 k-points, 90 bands, k·p interpolation between the k-points): 63 s on 4 vCPUs (Intel Xeon).", "r²SCAN single point with independent-particle optics (12 atoms, 75 k-points, 1 k-point for the optics, 20 empty bands): 19 s on 4 vCPUs (Intel Xeon).", "Together these used 12 vCPU-minutes."]}}